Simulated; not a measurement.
{"formula": "SrScPt2Zn", "space_group": "I-4m2", "property": "orbital make-up of the electronic states", "method": {"name": "r²SCAN, with Löwdin's projections of the states", "program": "our DFT code", "known_error": "In our tests on 61 crystals, our DFT code and VASP agreed within 0.05 eV on a centre and 1 point on a share nine times in ten, but another choice of orbitals often changes a share by 10 to 60% of itself, and typically moves a centre by 0.1 eV, or by 0.3 for an early metal's d and 0.7 for a metal's p."}, "notes": ["Our DFT code projects the states on free atoms' orbitals, made orthogonal by Löwdin's method, and our own script averages over energy, so counts and shares are approximate.", "A shell's centre is the mean energy of the middle 80% of its filled states, over all its element's atoms, and its marks are the means around their 10% and 90% points. Its count includes its share of the bonds, so a formally empty shell has one too.", "In our tests against measurement (in arXiv:1505.05245 and arXiv:2007.11150), r²SCAN put the d states of Zn and Cd 1.6 to 3.2 eV too high.", "Energies are from the Fermi level, and states are counted down to −12 eV, or −17 for Sc 3d and Zn 3d. A shell may have gaps between its marks, so its centre is a mean and needn't be a level. Weight in a distant band can pull a mark far out, and the centre too.", "Densities of states are of both spins, and are converged to about 5%, except beside narrow peaks and in dips. Those at the Fermi level are averaged over about 0.1 eV, so beside a steep edge they take in its tail.", "The empty d shell of Sr is projected on for the shares, and not for the counts.", "The d shells of Sr and Sc are wide enough to take in part of the neighbours' states, so their weight in the filled states and at the Fermi level can be too high.", "These states are calculated without spin–orbit coupling, which would split Pt 5d."], "caution": "Some of these results are doubtful; see the notes after them.", "values": {"filled_shells": {"Sc 3d": {"electrons_per_atom": 1.9, "centre_eV": -2.63, "lower_mark_eV": -4.9, "upper_mark_eV": -0.2}, "Pt 5d": {"electrons_per_atom": 9.2, "centre_eV": -3.46, "lower_mark_eV": -4.6, "upper_mark_eV": -2.4}, "Zn 3d": {"electrons_per_atom": 10.0, "centre_eV": -7.29, "lower_mark_eV": -7.4, "upper_mark_eV": -7.0}}, "states_at_the_fermi_level_per_eV_per_atom": 0.43, "mean_states_per_eV_per_atom_in_ranges_from_the_fermi_level": {"−1.5 to 0 eV": 0.34, "−0.3 to 0 eV": 0.53, "0 to 0.3 eV": 0.54, "0 to 1.5 eV": 0.69}, "shares_at_the_fermi_level_percent": {"Sc 3d": 32, "Sr 4d": 16, "Pt 5d": 11, "the rest": 40}, "states_at_the_fermi_level_per_eV_per_atom_of_its_element": {"Sr 4d": 0.35, "Sc 3d": 0.69, "Pt 5d": 0.12, "Zn 3d": 0.009}}, "structure": {"cell": {"a": 4.211, "c": 11.95}, "sites": [["Sr", "2a", 0, 0, 0], ["Sc", "2c", 0, 0.5, 0.25], ["Pt", "4e", 0, 0, 0.387], ["Zn", "2d", 0, 0.5, 0.75]], "relaxed_in": "r²SCAN", "starting_structure": "a calculated one from the Alexandria database"}, "ground_state": {"method": "r²SCAN", "program": "our DFT code", "energy_above_hull_meV_per_atom": 33, "magnetic_order": "none"}, "notes_on_the_results": {"notes": ["Within 1.5 eV of the Fermi level the density of states, per eV and atom and averaged over about 0.1 eV, is highest (0.93) at +0.90 eV. It stays above half of that from +0.08 to +1.48 eV. Within 1.5 eV of the Fermi level it is lowest (0.15) at −0.65 eV.", "The rest of the states lies in shells that aren't named, such as most elements' outer s, or in no orbital, as between the atoms. At the Fermi level it is so large that the named shells are a poor description. Most metals' empty p shells aren't projected on, so their neighbours' counts and shares take in part of that weight."]}, "run_times": {"this_property": ["Our DFT code, r²SCAN single point with density of states, 2 runs (5 atoms, 9×9×9 k-mesh, 17×17×17 k-mesh for the density of states): 19 s each on 16 vCPUs (AMD EPYC).", "Of these, the runs added for the analysis of the shells (methods run: r²SCAN) used 5.1 vCPU-minutes.", "Of these, the runs added for the analysis of the Fermi level (methods run: r²SCAN) used 5.1 vCPU-minutes.", "A calculation may also rest on runs that weren't added for it."]}}